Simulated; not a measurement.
{"formula": "La2Ni4GaP3", "space_group": "P-4m2", "property": "electric field gradients and quadrupole couplings", "method": {"name": "r²SCAN", "program": "our DFT code", "known_error": "In our tests on 74 crystals, 83 quadrupole couplings of various elements lay typically 10% from the measured ones, and within 25% four times in five, though small ones can be far off."}, "notes": ["The gradients are for atoms at rest. Vzz is the tensor's principal value of largest size. A coupling is the size of eQVzz/h, for the isotope's tabulated quadrupole moment Q (Stone, IAEA, INDC(NDS)-0833, 2021). A site's number counts its element's sites in the structure's order."], "caution": "Some of these results are doubtful; see the notes after them.", "values": {"sites": {"La": {"Vzz_1e21_V_per_m2": -5.72, "asymmetry": 0.6, "isotope": "139La", "quadrupole_coupling_size_MHz": 28.5, "highest_NQR_line_MHz": 5.88}, "Ni1": {"Vzz_1e21_V_per_m2": 1.41, "asymmetry": 0.0, "isotope": "61Ni", "quadrupole_coupling_size_MHz": 5.52, "highest_NQR_line_MHz": 2.76}, "Ni2": {"Vzz_1e21_V_per_m2": -0.01}, "Ni3": {"Vzz_1e21_V_per_m2": -2.57, "asymmetry": 0.11, "isotope": "61Ni", "quadrupole_coupling_size_MHz": 10.0, "highest_NQR_line_MHz": 5.03}, "Ga": {"Vzz_1e21_V_per_m2": -9.91, "asymmetry": 0.0, "Vzz_axis": "along c", "isotope": "69Ga", "quadrupole_coupling_size_MHz": 41.0, "highest_NQR_line_MHz": 20.5}, "P1": {"Vzz_1e21_V_per_m2": -4.89, "asymmetry": 0.0}, "P2": {"Vzz_1e21_V_per_m2": 1.54, "asymmetry": 0.54}}}, "structure": {"cell": {"a": 4.057, "c": 9.522}, "sites": [["La", "2g", 0, 0.5, 0.2438], ["Ni", "1a", 0, 0, 0], ["Ni", "1b", 0.5, 0.5, 0], ["Ni", "2g", 0, 0.5, 0.6271], ["Ga", "1c", 0.5, 0.5, 0.5], ["P", "1d", 0, 0, 0.5], ["P", "2g", 0, 0.5, 0.8742]], "relaxed_in": "r²SCAN", "starting_structure": "a calculated one from the Alexandria database"}, "ground_state": {"method": "r²SCAN", "program": "our DFT code", "energy_above_hull_meV_per_atom": 54, "magnetic_order": "none"}, "notes_on_the_results": {"notes": ["By Löwdin's projections, Ga's p orbital along the axis of Vzz holds 0.94 electrons, and the two across it 0.70 each on average. These counts move charge from anions to cations, so they compare only between sites with like neighbours, and to about 0.03 electron. In our tests such counts followed large changes of a gradient, but not always those of about 10%.", "The gradient at Ni1, Ni2 and Ni3 is less sure than the known error says. In our repeats of gradients over 0.3 × 10²¹ V/m² that passed our other checks, our DFT code's and VASP's sizes differed by over a quarter at 17 of 48 sites of Ni and 12 of 44 of Ir, against 4% of all others.", "At La, Ni1, Ni2, Ni3, P1 and P2, a coarser mesh of k-points may change the gradient by up to a quarter, or by 0.04 × 10²¹ V/m² where it is small.", "At Ni2 the asymmetry comes out as 0.00, and 61Ni's coupling and highest NQR line as 0.047 and 0.023 MHz. Only Vzz is given as a value, and it shows only that the gradient is near zero, since in a metal so small a one may be mostly the k-mesh's noise."]}, "run_times": {"this_property": ["Our DFT code, r²SCAN single point with electric field gradients (10 atoms, 2,352 k-points): 52 s on 16 vCPUs (AMD EPYC).", "Our DFT code, r²SCAN single point with electric field gradients (10 atoms, 1,210 k-points): 76 s on 4 vCPUs (AMD EPYC).", "Our DFT code, r²SCAN single point (10 atoms, 576 k-points): 51 s on 4 vCPUs (AMD EPYC).", "Together these used 22 vCPU-minutes."]}}